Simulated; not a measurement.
{"material": "amorphous La₀.₆Y₀.₄O₀.₉₁N₀.₃₉ on GaN", "family": "amorphous insulators on GaN and silicon carbide", "design": {"channel": "GaN", "host": "La", "guest": "Y", "share": 0.4, "nitrogen": 0.3}, "what": "one periodic stack of amorphous La₀.₆Y₀.₄O₀.₉₁N₀.₃₉ and GaN(0001), with two interfaces", "formula": "Ga120La26Y17H18N139O45", "method": "Quenched from the melt with the learned potential PET-MAD, and partly relaxed in r²SCAN with the channel's inner planes held. The barriers use this stack's line-up, HSE06 edges for the channel, and dielectric-dependent PBE0 edges for the vibrating glass. The channel is two mirrored halves, whose backs are capped with hydrogen and face each other across a gap.", "check_against_measurements": {"summary": "Barriers for holes were compared with 18 photoemission values from three groups, mostly of simple oxides on GaN. A change of insulator within one group's values was 0.63 eV off, against 1.03 eV for predicting no change, but among the metal oxides alone it was hardly better than predicting no change. Barriers for electrons failed the same check (1.6 eV off, no better than no change), and oxynitrides, the interface's own dipole and the other properties are unchecked.", "properties": {"barrier for holes": {"bar": "missed, with an error in a change of 0.63 eV, where 0.5 was allowed and predicting no change gives 1.03", "least_change_taken_as_resolved": "0.65 eV"}}, "failed": {"barrier for electrons": "an error in a change of 1.63 eV, against a bar of 0.50 and 1.60 for predicting no change"}}, "known_limit": "Against 12 measured cases on GaN and SiC, ten of this method's conduction edges were within about 0.8 eV, as often high as low. MgO's was about 3 eV too low, and that of an oxide of Al and Ti 1.5 eV too high. So a change in the barrier for electrons between insulators was no better than predicting none.", "caveats": ["By our own rule, a cell is partly crystallised if its cations' strongest Bragg peak is over half a perfect crystal's. Glassy ones have 0.15 to 0.4 of it, and some lie between.", "The hybrid's gaps of these glasses can miss those of real films by about 2 eV either way. Silica's is 9.9 eV against a measured 8.9 (Afanas'ev and Stesmans, 2000), and MgO's barriers on GaN are 2.3 eV for holes and 0.1 for electrons, against a measured 1.2 and 2.8 (Supardan and colleagues, 2019)."], "against_photoemission": "This very pair wasn't compared. In the check's La₂O₃ on GaN, the barrier for holes is 0.97 eV below one group's measured value. Nitrogen moves the valence edge, and this design may miss by another amount.", "quench_ps": 13.8, "partly_crystallised": false, "strongest_bragg_peak_of_the_cations": 0.294, "barriers_ev": {"electrons": 0.918, "holes": -0.973}, "r2scan_gap_at_one_k_point_ev": 0.782, "largest_force_left_ev_angstrom": 0.334, "structure_from_learned_potential": {"lattice_angstrom": [[9.567, 5.524, 0.0], [-9.567, 5.524, 0.0], [0.0, 0.0, 49.236]], "sites_fractional": [["Ga", 0.004, 0.4928, 0.5733], ["Ga", 0.1738, 0.8448, 0.5741], ["Ga", 0.0073, 0.0257, 0.5686], ["Ga", 0.1507, 0.314, 0.569], ["Ga", 0.3358, 0.6663, 0.5725], ["Ga", 0.3386, 0.1689, 0.5586], ["Ga", 0.4954, 0.4971, 0.572], ["Ga", 0.6829, 0.8432, 0.5748], ["Ga", 0.513, 0.9993, 0.5681], ["Ga", 0.6715, 0.3373, 0.5708], ["Ga", 0.8464, 0.6714, 0.5746], ["Ga", 0.8375, 0.1696, 0.5608], ["N", 0.1684, 0.6712, 0.5597], ["N", 0.3433, 0.0021, 0.5567], ["N", 0.1758, 0.17, 0.552], ["N", 0.3247, 0.4926, 0.5591], ["N", 0.5068, 0.8284, 0.558], ["N", 0.5063, 0.3384, 0.5565], ["N", 0.6702, 0.6666, 0.5606], ["N", 0.8332, 0.0003, 0.5546], ["N", 0.6709, 0.1726, 0.5554], ["N", 0.8405, 0.5028, 0.5585], ["N", 0.0061, 0.8477, 0.5595], ["N", 0.0026, 0.3364, 0.5541], ["Ga", 0.1667, 0.6669, 0.5189], ["Ga", 0.3332, 0.996, 0.5161], ["Ga", 0.1651, 0.1668, 0.5138], ["Ga", 0.3324, 0.4994, 0.5182], ["Ga", 0.5013, 0.8308, 0.518], ["Ga", 0.5043, 0.338, 0.516], ["Ga", 0.6684, 0.6676, 0.5193], ["Ga", 0.8321, 0.997, 0.5155], ["Ga", 0.6655, 0.1679, 0.5157], ["Ga", 0.8356, 0.5016, 0.5184], ["Ga", 0.0006, 0.8345, 0.5187], ["Ga", 0.0022, 0.3366, 0.5152], ["N", 0.0, 0.5, 0.5041], ["N", 0.1667, 0.8333, 0.5041], ["N", 0.0, 0.0, 0.5041], ["N", 0.1667, 0.3333, 0.5041], ["N", 0.3333, 0.6667, 0.5041], ["N", 0.3333, 0.1667, 0.5041], ["N", 0.5, 0.5, 0.5041], ["N", 0.6667, 0.8333, 0.5041], ["N", 0.5, 0.0, 0.5041], ["N", 0.6667, 0.3333, 0.5041], ["N", 0.8333, 0.6667, 0.5041], ["N", 0.8333, 0.1667, 0.5041], ["Ga", 0.0, 0.5, 0.4644], ["Ga", 0.1667, 0.8333, 0.4644], ["Ga", 0.0, 0.0, 0.4644], ["Ga", 0.1667, 0.3333, 0.4644], ["Ga", 0.3333, 0.6667, 0.4644], ["Ga", 0.3333, 0.1667, 0.4644], ["Ga", 0.5, 0.5, 0.4644], ["Ga", 0.6667, 0.8333, 0.4644], ["Ga", 0.5, 0.0, 0.4644], ["Ga", 0.6667, 0.3333, 0.4644], ["Ga", 0.8333, 0.6667, 0.4644], ["Ga", 0.8333, 0.1667, 0.4644], ["N", 0.1667, 0.6667, 0.4514], ["N", 0.3333, 1.0, 0.4514], ["N", 0.1667, 0.1667, 0.4514], ["N", 0.3333, 0.5, 0.4514], ["N", 0.5, 0.8333, 0.4514], ["N", 0.5, 0.3333, 0.4514], ["N", 0.6667, 0.6667, 0.4514], ["N", 0.8333, 1.0, 0.4514], ["N", 0.6667, 0.1667, 0.4514], ["N", 0.8333, 0.5, 0.4514], ["N", 0.0, 0.8333, 0.4514], ["N", 1.0, 0.3333, 0.4514], ["Ga", 0.1667, 0.6667, 0.4116], ["Ga", 0.3333, 1.0, 0.4116], ["Ga", 0.1667, 0.1667, 0.4116], ["Ga", 0.3333, 0.5, 0.4116], ["Ga", 0.5, 0.8333, 0.4116], ["Ga", 0.5, 0.3333, 0.4116], ["Ga", 0.6667, 0.6667, 0.4116], ["Ga", 0.8333, 1.0, 0.4116], ["Ga", 0.6667, 0.1667, 0.4116], ["Ga", 0.8333, 0.5, 0.4116], ["Ga", 0.0, 0.8333, 0.4116], ["Ga", 1.0, 0.3333, 0.4116], ["N", 0.0, 0.5, 0.3986], ["N", 0.1667, 0.8333, 0.3986], ["N", 0.0, 0.0, 0.3986], ["N", 0.1667, 0.3333, 0.3986], ["N", 0.3333, 0.6667, 0.3986], ["N", 0.3333, 0.1667, 0.3986], ["N", 0.5, 0.5, 0.3986], ["N", 0.6667, 0.8333, 0.3986], ["N", 0.5, 0.0, 0.3986], ["N", 0.6667, 0.3333, 0.3986], ["N", 0.8333, 0.6667, 0.3986], ["N", 0.8333, 0.1667, 0.3986], ["Ga", 0.0, 0.5, 0.3589], ["Ga", 0.1667, 0.8333, 0.3589], ["Ga", 0.0, 0.0, 0.3589], ["Ga", 0.1667, 0.3333, 0.3589], ["Ga", 0.3333, 0.6667, 0.3589], ["Ga", 0.3333, 0.1667, 0.3589], ["Ga", 0.5, 0.5, 0.3589], ["Ga", 0.6667, 0.8333, 0.3589], ["Ga", 0.5, 0.0, 0.3589], ["Ga", 0.6667, 0.3333, 0.3589], ["Ga", 0.8333, 0.6667, 0.3589], ["Ga", 0.8333, 0.1667, 0.3589], ["N", 0.1667, 0.6667, 0.3459], ["N", 0.3333, 1.0, 0.3459], ["N", 0.1667, 0.1667, 0.3459], ["N", 0.3333, 0.5, 0.3459], ["N", 0.5, 0.8333, 0.3459], ["N", 0.5, 0.3333, 0.3459], ["N", 0.6667, 0.6667, 0.3459], ["N", 0.8333, 1.0, 0.3459], ["N", 0.6667, 0.1667, 0.3459], ["N", 0.8333, 0.5, 0.3459], ["N", 0.0, 0.8333, 0.3459], ["N", 1.0, 0.3333, 0.3459], ["H", 0.3333, 1.0, 0.3251], ["H", 0.1667, 0.1667, 0.3251], ["H", 0.3333, 0.5, 0.3251], ["H", 0.5, 0.8333, 0.3251], ["H", 0.6667, 0.6667, 0.3251], ["H", 0.6667, 0.1667, 0.3251], ["H", 0.8333, 0.5, 0.3251], ["H", 0.0, 0.8333, 0.3251], ["H", 1.0, 0.3333, 0.3251], ["Ga", 0.9996, 0.4991, 0.0102], ["Ga", 0.1651, 0.8253, 0.9989], ["Ga", 0.011, 0.0047, 0.9975], ["Ga", 0.1622, 0.3343, 0.9986], ["Ga", 0.3323, 0.6563, 0.0004], ["Ga", 0.3337, 0.1663, 0.006], ["Ga", 0.5065, 0.5005, 0.9971], ["Ga", 0.6718, 0.8378, 0.9991], ["Ga", 0.4976, 0.9984, 0.0011], ["Ga", 0.6835, 0.3268, 0.0008], ["Ga", 0.8397, 0.6724, 0.9987], ["Ga", 0.8279, 0.1795, 0.0015], ["N", 0.1705, 0.6642, 0.0146], ["N", 0.3284, 0.9955, 0.0128], ["N", 0.1707, 0.1738, 0.0135], ["N", 0.3362, 0.492, 0.0125], ["N", 0.4982, 0.8292, 0.0122], ["N", 0.5102, 0.3317, 0.0103], ["N", 0.6702, 0.6684, 0.012], ["N", 0.8401, 0.0105, 0.0104], ["N", 0.6584, 0.1575, 0.0165], ["N", 0.8331, 0.5033, 0.0139], ["N", 0.0042, 0.8358, 0.0128], ["N", 0.0001, 0.332, 0.0154], ["Ga", 0.17, 0.6692, 0.0543], ["Ga", 0.3327, 0.998, 0.0533], ["Ga", 0.1652, 0.1672, 0.0533], ["Ga", 0.3338, 0.4984, 0.0522], ["Ga", 0.5005, 0.8327, 0.0524], ["Ga", 0.5025, 0.3352, 0.0526], ["Ga", 0.667, 0.6671, 0.0519], ["Ga", 0.8344, 0.001, 0.0517], ["Ga", 0.6656, 0.1652, 0.0547], ["Ga", 0.831, 0.5013, 0.0541], ["Ga", 0.0005, 0.8339, 0.0522], ["Ga", 0.0004, 0.3306, 0.0547], ["N", 0.0, 0.5, 0.0657], ["N", 0.1667, 0.8333, 0.0657], ["N", 0.0, 0.0, 0.0657], ["N", 0.1667, 0.3333, 0.0657], ["N", 0.3333, 0.6667, 0.0657], ["N", 0.3333, 0.1667, 0.0657], ["N", 0.5, 0.5, 0.0657], ["N", 0.6667, 0.8333, 0.0657], ["N", 0.5, 0.0, 0.0657], ["N", 0.6667, 0.3333, 0.0657], ["N", 0.8333, 0.6667, 0.0657], ["N", 0.8333, 0.1667, 0.0657], ["Ga", 0.0, 0.5, 0.1055], ["Ga", 0.1667, 0.8333, 0.1055], ["Ga", 0.0, 0.0, 0.1055], ["Ga", 0.1667, 0.3333, 0.1055], ["Ga", 0.3333, 0.6667, 0.1055], ["Ga", 0.3333, 0.1667, 0.1055], ["Ga", 0.5, 0.5, 0.1055], ["Ga", 0.6667, 0.8333, 0.1055], ["Ga", 0.5, 0.0, 0.1055], ["Ga", 0.6667, 0.3333, 0.1055], ["Ga", 0.8333, 0.6667, 0.1055], ["Ga", 0.8333, 0.1667, 0.1055], ["N", 0.1667, 0.6667, 0.1185], ["N", 0.3333, 1.0, 0.1185], ["N", 0.1667, 0.1667, 0.1185], ["N", 0.3333, 0.5, 0.1185], ["N", 0.5, 0.8333, 0.1185], ["N", 0.5, 0.3333, 0.1185], ["N", 0.6667, 0.6667, 0.1185], ["N", 0.8333, 1.0, 0.1185], ["N", 0.6667, 0.1667, 0.1185], ["N", 0.8333, 0.5, 0.1185], ["N", 0.0, 0.8333, 0.1185], ["N", 1.0, 0.3333, 0.1185], ["Ga", 0.1667, 0.6667, 0.1582], ["Ga", 0.3333, 1.0, 0.1582], ["Ga", 0.1667, 0.1667, 0.1582], ["Ga", 0.3333, 0.5, 0.1582], ["Ga", 0.5, 0.8333, 0.1582], ["Ga", 0.5, 0.3333, 0.1582], ["Ga", 0.6667, 0.6667, 0.1582], ["Ga", 0.8333, 1.0, 0.1582], ["Ga", 0.6667, 0.1667, 0.1582], ["Ga", 0.8333, 0.5, 0.1582], ["Ga", 0.0, 0.8333, 0.1582], ["Ga", 1.0, 0.3333, 0.1582], ["N", 0.0, 0.5, 0.1712], ["N", 0.1667, 0.8333, 0.1712], ["N", 0.0, 0.0, 0.1712], ["N", 0.1667, 0.3333, 0.1712], ["N", 0.3333, 0.6667, 0.1712], ["N", 0.3333, 0.1667, 0.1712], ["N", 0.5, 0.5, 0.1712], ["N", 0.6667, 0.8333, 0.1712], ["N", 0.5, 0.0, 0.1712], ["N", 0.6667, 0.3333, 0.1712], ["N", 0.8333, 0.6667, 0.1712], ["N", 0.8333, 0.1667, 0.1712], ["Ga", 0.0, 0.5, 0.211], ["Ga", 0.1667, 0.8333, 0.211], ["Ga", 0.0, 0.0, 0.211], ["Ga", 0.1667, 0.3333, 0.211], ["Ga", 0.3333, 0.6667, 0.211], ["Ga", 0.3333, 0.1667, 0.211], ["Ga", 0.5, 0.5, 0.211], ["Ga", 0.6667, 0.8333, 0.211], ["Ga", 0.5, 0.0, 0.211], ["Ga", 0.6667, 0.3333, 0.211], ["Ga", 0.8333, 0.6667, 0.211], ["Ga", 0.8333, 0.1667, 0.211], ["N", 0.1667, 0.6667, 0.224], ["N", 0.3333, 1.0, 0.224], ["N", 0.1667, 0.1667, 0.224], ["N", 0.3333, 0.5, 0.224], ["N", 0.5, 0.8333, 0.224], ["N", 0.5, 0.3333, 0.224], ["N", 0.6667, 0.6667, 0.224], ["N", 0.8333, 1.0, 0.224], ["N", 0.6667, 0.1667, 0.224], ["N", 0.8333, 0.5, 0.224], ["N", 0.0, 0.8333, 0.224], ["N", 1.0, 0.3333, 0.224], ["H", 0.3333, 1.0, 0.2447], ["H", 0.1667, 0.1667, 0.2447], ["H", 0.3333, 0.5, 0.2447], ["H", 0.5, 0.8333, 0.2447], ["H", 0.6667, 0.6667, 0.2447], ["H", 0.6667, 0.1667, 0.2447], ["H", 0.8333, 0.5, 0.2447], ["H", 0.0, 0.8333, 0.2447], ["H", 1.0, 0.3333, 0.2447], ["Y", 0.0351, 0.3925, 0.679], ["La", 0.6636, 0.3545, 0.8118], ["La", 0.036, 0.3602, 0.8783], ["O", 0.1134, 0.3436, 0.9628], ["La", 0.1955, 0.6553, 0.7427], ["O", 0.4238, 0.2437, 0.8284], ["O", 0.7128, 0.9553, 0.7438], ["O", 0.2525, 0.1484, 0.6421], ["N", 0.041, 0.5957, 0.6676], ["Y", 0.6967, 0.6805, 0.9362], ["N", 0.4171, 0.3209, 0.7002], ["O", 0.3275, 0.2126, 0.7644], ["N", 0.0111, 0.4439, 0.6108], ["O", 0.392, 0.4924, 0.7448], ["Y", 0.7357, 0.4252, 0.8814], ["La", 0.7189, 0.0662, 0.8323], ["O", 0.0528, 0.3953, 0.7252], ["La", 0.6655, 0.6456, 0.6316], ["O", 0.0373, 0.738, 0.7413], ["O", 0.5733, 0.8355, 0.7943], ["N", 0.2057, 0.8876, 0.6119], ["La", 0.9171, 0.6677, 0.6935], ["O", 0.8111, 0.2874, 0.6599], ["La", 0.8959, 0.0171, 0.774], ["Y", 0.1755, 0.296, 0.7429], ["O", 0.5414, 0.2696, 0.9009], ["O", 0.5089, 0.0178, 0.9642], ["O", 0.5928, 0.503, 0.7843], ["O", 0.4291, 0.7681, 0.7269], ["La", 0.0057, 0.3964, 0.8056], ["O", 0.7967, 0.6256, 0.9025], ["Y", 0.5099, 0.3667, 0.7415], ["Y", 0.1531, 0.668, 0.6274], ["O", 0.9738, 0.8833, 0.6735], ["O", 0.7438, 0.4447, 0.725], ["Y", 0.5413, 0.812, 0.8807], ["La", 0.1887, 0.1133, 0.6874], ["O", 0.1098, 0.5553, 0.8436], ["O", 0.1976, 0.5634, 0.7824], ["N", 0.7285, 0.173, 0.7898], ["O", 0.6706, 0.8431, 0.9616], ["La", 0.9487, 0.1115, 0.9362], ["La", 0.8023, 0.9123, 0.7012], ["N", 0.1926, 0.5795, 0.9081], ["La", 0.0431, 0.5204, 0.9442], ["O", 0.875, 0.8959, 0.9137], ["La", 0.3465, 0.7292, 0.8132], ["La", 0.5301, 0.8579, 0.635], ["Y", 0.5697, 0.7143, 0.7544], ["O", 0.258, 0.9602, 0.7108], ["O", 0.9491, 0.2182, 0.839], ["Y", 0.4779, 0.8247, 0.9448], ["Y", 0.4426, 0.9525, 0.7028], ["O", 0.6464, 0.3199, 0.6079], ["La", 0.6483, 0.1913, 0.9309], ["La", 0.3383, 0.3564, 0.8034], ["N", 0.7365, 0.8883, 0.6127], ["La", 0.2361, 0.3503, 0.6301], ["N", 0.8419, 0.804, 0.7908], ["La", 0.3155, 0.4547, 0.9314], ["La", 0.4603, 0.567, 0.6947], ["O", 0.4659, 0.4665, 0.6093], ["La", 0.6129, 0.2916, 0.6845], ["Y", 0.5557, 0.9975, 0.7649], ["O", 0.5166, 0.4996, 0.9598], ["O", 0.4878, 0.0438, 0.6624], ["Y", 0.8324, 0.6447, 0.7613], ["N", 0.0641, 0.033, 0.9612], ["N", 0.0199, 0.1912, 0.6602], ["O", 0.8607, 0.6763, 0.9618], ["O", 0.262, 0.487, 0.6681], ["N", 0.0499, 0.1686, 0.5984], ["N", 0.8711, 0.3648, 0.9102], ["La", 0.8139, 0.3032, 0.7445], ["O", 0.5114, 0.6749, 0.9151], ["O", 0.4234, 0.5702, 0.8245], ["Y", 0.1931, 0.7192, 0.8749], ["O", 0.3439, 0.673, 0.6108], ["O", 0.7187, 0.5156, 0.6644], ["N", 0.6143, 0.7726, 0.6703], ["O", 0.7414, 0.5625, 0.8443], ["Y", 0.6582, 0.6812, 0.8183], ["Y", 0.8782, 0.1661, 0.6282], ["N", 0.8745, 0.674, 0.613], ["N", 0.0511, 0.0638, 0.7346], ["O", 0.3218, 0.878, 0.7723], ["O", 0.1106, 0.8554, 0.8861], ["O", 0.5827, 0.9736, 0.9102], ["N", 0.4019, 0.8654, 0.8563], ["O", 0.7972, 0.294, 0.9733], ["O", 0.8652, 0.4728, 0.7805], ["O", 0.1617, 0.7742, 0.9633], ["O", 0.0982, 0.2635, 0.7842], ["La", 0.8862, 0.8008, 0.8717], ["O", 0.3179, 0.6297, 0.9634], ["Y", 0.1971, 0.9764, 0.7508], ["La", 0.4319, 0.1116, 0.8642], ["La", 0.422, 0.1143, 0.6222], ["N", 0.711, 0.6948, 0.7266], ["N", 0.5795, 0.1398, 0.7278], ["O", 0.123, 0.2591, 0.9078], ["Y", 0.8336, 0.4586, 0.6315], ["La", 0.0201, 0.9313, 0.6271], ["La", 0.0603, 0.8602, 0.9349], ["N", 0.6654, 0.2323, 0.8509], ["O", 0.5517, 0.0231, 0.6045], ["O", 0.7066, 0.8407, 0.8531]]}, "structure_after_r2scan": {"lattice_angstrom": [[9.567, 5.524, 0.0], [-9.567, 5.524, 0.0], [0.0, 0.0, 49.236]], "sites_fractional": [["Ga", 0.0015, 0.4937, 0.573], ["Ga", 0.1716, 0.8364, 0.5744], ["Ga", 0.9989, 0.0207, 0.5687], ["Ga", 0.1477, 0.3193, 0.5673], ["Ga", 0.3334, 0.664, 0.571], ["Ga", 0.337, 0.1672, 0.5586], ["Ga", 0.489, 0.4896, 0.5711], ["Ga", 0.6772, 0.8395, 0.5744], ["Ga", 0.516, 0.003, 0.5682], ["Ga", 0.6699, 0.3331, 0.5709], ["Ga", 0.8339, 0.6652, 0.5734], ["Ga", 0.8507, 0.1697, 0.567], ["N", 0.1669, 0.6687, 0.5586], ["N", 0.3415, 0.0005, 0.557], ["N", 0.1721, 0.1679, 0.5537], ["N", 0.3235, 0.4913, 0.5576], ["N", 0.5038, 0.8295, 0.5577], ["N", 0.5048, 0.3348, 0.5556], ["N", 0.6616, 0.662, 0.5595], ["N", 0.8276, 0.9953, 0.5542], ["N", 0.6797, 0.1726, 0.5564], ["N", 0.8367, 0.5016, 0.5581], ["N", 0.0027, 0.844, 0.56], ["N", 1.0, 0.3396, 0.5532], ["Ga", 0.1659, 0.6659, 0.5188], ["Ga", 0.3335, 0.9953, 0.5166], ["Ga", 0.1646, 0.1666, 0.5147], ["Ga", 0.3321, 0.4995, 0.5178], ["Ga", 0.5013, 0.8315, 0.5181], ["Ga", 0.5047, 0.3378, 0.516], ["Ga", 0.6669, 0.6674, 0.5192], ["Ga", 0.831, 0.9981, 0.516], ["Ga", 0.6692, 0.1685, 0.5171], ["Ga", 0.8351, 0.5011, 0.5186], ["Ga", 1.0, 0.8342, 0.5191], ["Ga", 0.9995, 0.3353, 0.5154], ["N", 0.0, 0.5, 0.5041], ["N", 0.1667, 0.8333, 0.5041], ["N", 0.0, 0.0, 0.5041], ["N", 0.1667, 0.3333, 0.5041], ["N", 0.3333, 0.6667, 0.5041], ["N", 0.3333, 0.1667, 0.5041], ["N", 0.5, 0.5, 0.5041], ["N", 0.6667, 0.8333, 0.5041], ["N", 0.5, 0.0, 0.5041], ["N", 0.6667, 0.3333, 0.5041], ["N", 0.8333, 0.6667, 0.5041], ["N", 0.8333, 0.1667, 0.5041], ["Ga", 0.0, 0.5, 0.4644], ["Ga", 0.1667, 0.8333, 0.4644], ["Ga", 0.0, 0.0, 0.4644], ["Ga", 0.1667, 0.3333, 0.4644], ["Ga", 0.3333, 0.6667, 0.4644], ["Ga", 0.3333, 0.1667, 0.4644], ["Ga", 0.5, 0.5, 0.4644], ["Ga", 0.6667, 0.8333, 0.4644], ["Ga", 0.5, 0.0, 0.4644], ["Ga", 0.6667, 0.3333, 0.4644], ["Ga", 0.8333, 0.6667, 0.4644], ["Ga", 0.8333, 0.1667, 0.4644], ["N", 0.1667, 0.6667, 0.4514], ["N", 0.3333, 1.0, 0.4514], ["N", 0.1667, 0.1667, 0.4514], ["N", 0.3333, 0.5, 0.4514], ["N", 0.5, 0.8333, 0.4514], ["N", 0.5, 0.3333, 0.4514], ["N", 0.6667, 0.6667, 0.4514], ["N", 0.8333, 1.0, 0.4514], ["N", 0.6667, 0.1667, 0.4514], ["N", 0.8333, 0.5, 0.4514], ["N", 0.0, 0.8333, 0.4514], ["N", 1.0, 0.3333, 0.4514], ["Ga", 0.1667, 0.6667, 0.4116], ["Ga", 0.3333, 1.0, 0.4116], ["Ga", 0.1667, 0.1667, 0.4116], ["Ga", 0.3333, 0.5, 0.4116], ["Ga", 0.5, 0.8333, 0.4116], ["Ga", 0.5, 0.3333, 0.4116], ["Ga", 0.6667, 0.6667, 0.4116], ["Ga", 0.8333, 1.0, 0.4116], ["Ga", 0.6667, 0.1667, 0.4116], ["Ga", 0.8333, 0.5, 0.4116], ["Ga", 0.0, 0.8333, 0.4116], ["Ga", 1.0, 0.3333, 0.4116], ["N", 0.0, 0.5, 0.3986], ["N", 0.1667, 0.8333, 0.3986], ["N", 0.0, 0.0, 0.3986], ["N", 0.1667, 0.3333, 0.3986], ["N", 0.3333, 0.6667, 0.3986], ["N", 0.3333, 0.1667, 0.3986], ["N", 0.5, 0.5, 0.3986], ["N", 0.6667, 0.8333, 0.3986], ["N", 0.5, 0.0, 0.3986], ["N", 0.6667, 0.3333, 0.3986], ["N", 0.8333, 0.6667, 0.3986], ["N", 0.8333, 0.1667, 0.3986], ["Ga", 0.0, 0.5, 0.3589], ["Ga", 0.1667, 0.8333, 0.3589], ["Ga", 0.0, 0.0, 0.3589], ["Ga", 0.1667, 0.3333, 0.3589], ["Ga", 0.3333, 0.6667, 0.3589], ["Ga", 0.3333, 0.1667, 0.3589], ["Ga", 0.5, 0.5, 0.3589], ["Ga", 0.6667, 0.8333, 0.3589], ["Ga", 0.5, 0.0, 0.3589], ["Ga", 0.6667, 0.3333, 0.3589], ["Ga", 0.8333, 0.6667, 0.3589], ["Ga", 0.8333, 0.1667, 0.3589], ["N", 0.1667, 0.6667, 0.3459], ["N", 0.3333, 1.0, 0.3459], ["N", 0.1667, 0.1667, 0.3459], ["N", 0.3333, 0.5, 0.3459], ["N", 0.5, 0.8333, 0.3459], ["N", 0.5, 0.3333, 0.3459], ["N", 0.6667, 0.6667, 0.3459], ["N", 0.8333, 1.0, 0.3459], ["N", 0.6667, 0.1667, 0.3459], ["N", 0.8333, 0.5, 0.3459], ["N", 0.0, 0.8333, 0.3459], ["N", 1.0, 0.3333, 0.3459], ["H", 0.3333, 1.0, 0.3251], ["H", 0.1667, 0.1667, 0.3251], ["H", 0.3333, 0.5, 0.3251], ["H", 0.5, 0.8333, 0.3251], ["H", 0.6667, 0.6667, 0.3251], ["H", 0.6667, 0.1667, 0.3251], ["H", 0.8333, 0.5, 0.3251], ["H", 0.0, 0.8333, 0.3251], ["H", 1.0, 0.3333, 0.3251], ["Ga", 0.9998, 0.5, 0.0087], ["Ga", 0.162, 0.8257, 0.9984], ["Ga", 0.0057, 0.0037, 0.9968], ["Ga", 0.156, 0.3331, 0.9979], ["Ga", 0.329, 0.6561, 0.0003], ["Ga", 0.3297, 0.1653, 0.0051], ["Ga", 0.4991, 0.4984, 0.9964], ["Ga", 0.6688, 0.8357, 0.9995], ["Ga", 0.4939, 0.9979, 0.0013], ["Ga", 0.6791, 0.3255, 0.0005], ["Ga", 0.8349, 0.6693, 0.998], ["Ga", 0.8248, 0.1793, 0.0011], ["N", 0.1684, 0.6653, 0.0145], ["N", 0.325, 0.9956, 0.0132], ["N", 0.1668, 0.1727, 0.013], ["N", 0.3309, 0.4904, 0.0126], ["N", 0.4964, 0.8294, 0.0126], ["N", 0.5066, 0.3311, 0.0103], ["N", 0.6659, 0.6655, 0.0118], ["N", 0.8359, 0.0097, 0.0108], ["N", 0.656, 0.1575, 0.0164], ["N", 0.8316, 0.5016, 0.0135], ["N", 0.9992, 0.8338, 0.0125], ["N", 0.9953, 0.3315, 0.0155], ["Ga", 0.1694, 0.669, 0.0538], ["Ga", 0.3321, 0.9982, 0.0531], ["Ga", 0.1648, 0.1674, 0.0527], ["Ga", 0.3331, 0.498, 0.0519], ["Ga", 0.5001, 0.8326, 0.0522], ["Ga", 0.5021, 0.335, 0.0521], ["Ga", 0.6665, 0.6664, 0.0516], ["Ga", 0.834, 0.0014, 0.0514], ["Ga", 0.6655, 0.1652, 0.0544], ["Ga", 0.8313, 0.5013, 0.0536], ["Ga", 0.9998, 0.8336, 0.0517], ["Ga", 0.0, 0.3312, 0.0544], ["N", 0.0, 0.5, 0.0657], ["N", 0.1667, 0.8333, 0.0657], ["N", 0.0, 0.0, 0.0657], ["N", 0.1667, 0.3333, 0.0657], ["N", 0.3333, 0.6667, 0.0657], ["N", 0.3333, 0.1667, 0.0657], ["N", 0.5, 0.5, 0.0657], ["N", 0.6667, 0.8333, 0.0657], ["N", 0.5, 0.0, 0.0657], ["N", 0.6667, 0.3333, 0.0657], ["N", 0.8333, 0.6667, 0.0657], ["N", 0.8333, 0.1667, 0.0657], ["Ga", 0.0, 0.5, 0.1055], ["Ga", 0.1667, 0.8333, 0.1055], ["Ga", 0.0, 0.0, 0.1055], ["Ga", 0.1667, 0.3333, 0.1055], ["Ga", 0.3333, 0.6667, 0.1055], ["Ga", 0.3333, 0.1667, 0.1055], ["Ga", 0.5, 0.5, 0.1055], ["Ga", 0.6667, 0.8333, 0.1055], ["Ga", 0.5, 0.0, 0.1055], ["Ga", 0.6667, 0.3333, 0.1055], ["Ga", 0.8333, 0.6667, 0.1055], ["Ga", 0.8333, 0.1667, 0.1055], ["N", 0.1667, 0.6667, 0.1185], ["N", 0.3333, 1.0, 0.1185], ["N", 0.1667, 0.1667, 0.1185], ["N", 0.3333, 0.5, 0.1185], ["N", 0.5, 0.8333, 0.1185], ["N", 0.5, 0.3333, 0.1185], ["N", 0.6667, 0.6667, 0.1185], ["N", 0.8333, 1.0, 0.1185], ["N", 0.6667, 0.1667, 0.1185], ["N", 0.8333, 0.5, 0.1185], ["N", 0.0, 0.8333, 0.1185], ["N", 1.0, 0.3333, 0.1185], ["Ga", 0.1667, 0.6667, 0.1582], ["Ga", 0.3333, 1.0, 0.1582], ["Ga", 0.1667, 0.1667, 0.1582], ["Ga", 0.3333, 0.5, 0.1582], ["Ga", 0.5, 0.8333, 0.1582], ["Ga", 0.5, 0.3333, 0.1582], ["Ga", 0.6667, 0.6667, 0.1582], ["Ga", 0.8333, 1.0, 0.1582], ["Ga", 0.6667, 0.1667, 0.1582], ["Ga", 0.8333, 0.5, 0.1582], ["Ga", 0.0, 0.8333, 0.1582], ["Ga", 1.0, 0.3333, 0.1582], ["N", 0.0, 0.5, 0.1712], ["N", 0.1667, 0.8333, 0.1712], ["N", 0.0, 0.0, 0.1712], ["N", 0.1667, 0.3333, 0.1712], ["N", 0.3333, 0.6667, 0.1712], ["N", 0.3333, 0.1667, 0.1712], ["N", 0.5, 0.5, 0.1712], ["N", 0.6667, 0.8333, 0.1712], ["N", 0.5, 0.0, 0.1712], ["N", 0.6667, 0.3333, 0.1712], ["N", 0.8333, 0.6667, 0.1712], ["N", 0.8333, 0.1667, 0.1712], ["Ga", 0.0, 0.5, 0.211], ["Ga", 0.1667, 0.8333, 0.211], ["Ga", 0.0, 0.0, 0.211], ["Ga", 0.1667, 0.3333, 0.211], ["Ga", 0.3333, 0.6667, 0.211], ["Ga", 0.3333, 0.1667, 0.211], ["Ga", 0.5, 0.5, 0.211], ["Ga", 0.6667, 0.8333, 0.211], ["Ga", 0.5, 0.0, 0.211], ["Ga", 0.6667, 0.3333, 0.211], ["Ga", 0.8333, 0.6667, 0.211], ["Ga", 0.8333, 0.1667, 0.211], ["N", 0.1667, 0.6667, 0.224], ["N", 0.3333, 1.0, 0.224], ["N", 0.1667, 0.1667, 0.224], ["N", 0.3333, 0.5, 0.224], ["N", 0.5, 0.8333, 0.224], ["N", 0.5, 0.3333, 0.224], ["N", 0.6667, 0.6667, 0.224], ["N", 0.8333, 1.0, 0.224], ["N", 0.6667, 0.1667, 0.224], ["N", 0.8333, 0.5, 0.224], ["N", 0.0, 0.8333, 0.224], ["N", 1.0, 0.3333, 0.224], ["H", 0.3333, 1.0, 0.2447], ["H", 0.1667, 0.1667, 0.2447], ["H", 0.3333, 0.5, 0.2447], ["H", 0.5, 0.8333, 0.2447], ["H", 0.6667, 0.6667, 0.2447], ["H", 0.6667, 0.1667, 0.2447], ["H", 0.8333, 0.5, 0.2447], ["H", 0.0, 0.8333, 0.2447], ["H", 1.0, 0.3333, 0.2447], ["Y", 0.0101, 0.3927, 0.6787], ["La", 0.6192, 0.3334, 0.8078], ["La", 0.9969, 0.342, 0.8776], ["O", 0.0958, 0.3414, 0.9633], ["La", 0.1681, 0.6558, 0.745], ["O", 0.3799, 0.2292, 0.8262], ["O", 0.6891, 0.9427, 0.7451], ["O", 0.2217, 0.1313, 0.6381], ["N", 0.0026, 0.5862, 0.6657], ["Y", 0.677, 0.6663, 0.9356], ["N", 0.3738, 0.3248, 0.6977], ["O", 0.3054, 0.2169, 0.7612], ["N", 0.004, 0.4495, 0.6102], ["O", 0.3567, 0.4932, 0.7451], ["Y", 0.6942, 0.4065, 0.8781], ["La", 0.6843, 0.0559, 0.8292], ["O", 0.0324, 0.3989, 0.7239], ["La", 0.6336, 0.6253, 0.6311], ["O", 0.0092, 0.7364, 0.741], ["O", 0.5413, 0.8423, 0.7954], ["N", 0.1968, 0.8628, 0.6123], ["La", 0.8874, 0.6574, 0.6935], ["O", 0.7908, 0.2769, 0.6594], ["La", 0.8746, 0.014, 0.7739], ["Y", 0.1481, 0.2893, 0.7402], ["O", 0.5034, 0.2485, 0.8985], ["O", 0.4965, 0.0138, 0.9646], ["O", 0.5608, 0.4985, 0.7828], ["O", 0.402, 0.7686, 0.7303], ["La", 0.9725, 0.3935, 0.8054], ["O", 0.7586, 0.6007, 0.9018], ["Y", 0.4834, 0.3853, 0.738], ["Y", 0.1579, 0.6451, 0.6315], ["O", 0.9316, 0.8652, 0.6715], ["O", 0.712, 0.4348, 0.7242], ["Y", 0.5467, 0.8254, 0.8818], ["La", 0.1616, 0.1024, 0.6849], ["O", 0.0809, 0.5441, 0.846], ["O", 0.1693, 0.5626, 0.7851], ["N", 0.6912, 0.1658, 0.7879], ["O", 0.6684, 0.8391, 0.9623], ["La", 0.9162, 0.0918, 0.9351], ["La", 0.7683, 0.8988, 0.7029], ["N", 0.1502, 0.5515, 0.9095], ["La", 0.9829, 0.4959, 0.9419], ["O", 0.8513, 0.8768, 0.9135], ["La", 0.3217, 0.7262, 0.8146], ["La", 0.5107, 0.8539, 0.6324], ["Y", 0.5482, 0.707, 0.757], ["O", 0.2403, 0.9517, 0.7089], ["O", 0.9159, 0.2105, 0.8372], ["Y", 0.4791, 0.8249, 0.9457], ["Y", 0.427, 0.9354, 0.699], ["O", 0.6353, 0.3176, 0.6074], ["La", 0.6168, 0.1837, 0.9298], ["La", 0.3051, 0.3539, 0.8004], ["N", 0.719, 0.8757, 0.6128], ["La", 0.2103, 0.3409, 0.6303], ["N", 0.7927, 0.7895, 0.7875], ["La", 0.2821, 0.4529, 0.9304], ["La", 0.4143, 0.5813, 0.6954], ["O", 0.4462, 0.445, 0.6075], ["La", 0.5847, 0.2821, 0.6839], ["Y", 0.5208, 0.9832, 0.7624], ["O", 0.4992, 0.4907, 0.9595], ["O", 0.4635, 0.0501, 0.6609], ["Y", 0.8028, 0.6348, 0.7605], ["N", 0.047, 0.0285, 0.9603], ["N", 0.0162, 0.2036, 0.6603], ["O", 0.8452, 0.66, 0.9609], ["O", 0.2315, 0.5188, 0.6615], ["N", 0.0076, 0.1726, 0.5952], ["N", 0.8303, 0.3524, 0.9085], ["La", 0.7849, 0.2925, 0.7431], ["O", 0.4948, 0.677, 0.9148], ["O", 0.3998, 0.5676, 0.8229], ["Y", 0.1761, 0.7045, 0.8772], ["O", 0.3452, 0.658, 0.6084], ["O", 0.6945, 0.5056, 0.6629], ["N", 0.5614, 0.7981, 0.6757], ["O", 0.7159, 0.5555, 0.8434], ["Y", 0.631, 0.6689, 0.8187], ["Y", 0.8513, 0.1497, 0.6314], ["N", 0.8364, 0.6593, 0.6116], ["N", 0.0233, 0.0547, 0.7332], ["O", 0.2906, 0.8774, 0.7722], ["O", 0.0913, 0.8404, 0.8863], ["O", 0.6087, 0.9844, 0.9133], ["N", 0.3872, 0.8572, 0.8596], ["O", 0.7853, 0.2877, 0.972], ["O", 0.8348, 0.4667, 0.7795], ["O", 0.1568, 0.7821, 0.9629], ["O", 0.068, 0.2644, 0.7815], ["La", 0.8617, 0.7769, 0.8711], ["O", 0.3216, 0.6343, 0.9639], ["Y", 0.1772, 0.9768, 0.7482], ["La", 0.3935, 0.0985, 0.8613], ["La", 0.4053, 0.1117, 0.621], ["N", 0.6631, 0.6715, 0.725], ["N", 0.5666, 0.1236, 0.7234], ["O", 0.0872, 0.2461, 0.9073], ["Y", 0.823, 0.4594, 0.6316], ["La", 0.9992, 0.8928, 0.6262], ["La", 0.0475, 0.8569, 0.9347], ["N", 0.6255, 0.2203, 0.8475], ["O", 0.5513, 0.0321, 0.6045], ["O", 0.6949, 0.8323, 0.8526]]}, "definitions": "The barrier for holes is the channel's valence edge less the insulator's, and that for electrons is the insulator's conduction edge less the channel's. By our own rule, the glass's valence edge passes over one filled level for every 20 anions, which in oxides usually puts it 0.2 to 0.7 eV under the highest, and with nitrogen can put it further. Its conduction edge passes over up to as many empty levels that are spread over fewer than ten atoms.", "run_times": ["r²SCAN and HSE06 on the channel's crystal (4 atoms): 11 s on 16 vCPUs (Intel Xeon).", "melt, quench and vibrations of the glass with PET-MAD, 6 runs (92 atoms): 1,525 to 1,939 s each on 4 vCPUs (AMD EPYC).", "r²SCAN relaxation of the glass in the DFT code, 6 runs (92 atoms): 209 to 1,640 s each on 16 vCPUs (AMD EPYC, Intel Xeon).", "levels of the glass in the DFT code, once with HSE06 and twice with dielectric-dependent PBE0, 6 runs (92 atoms): 271 to 1,135 s each on 16 vCPUs (AMD EPYC, Intel Xeon).", "melt and quench of the insulator on the channel with PET-MAD, 10 runs (275 atoms): 902 to 1,723 s each on 16 vCPUs (AMD EPYC).", "r²SCAN relaxation of the stack in the DFT code, 10 runs (365 atoms): 651 to 1,930 s each on 16 vCPUs (AMD EPYC, Intel Xeon)."]}